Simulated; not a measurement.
{"step": "CH3C(CH2)NCHC* → CH2C(CH2)NCHC* + H*", "face": "NiSi₂(111)", "about": "Part of a network of reactions for the thermal atomic layer deposition of NiSi2 on itself. The slab was cut from the crystal at rev-vdW-DF2's lattice (a = 5.437 Å), and is 10.9 Å thick, with its lowest 50% of atoms held and Si outermost. In rev-vdW-DF2 it had the lowest surface energy of 18 endings of 9 low-index faces that aren't polar, each in its smallest cell, at chemical potentials midway between those of the film's equilibria with its two neighbouring solids. In rev-vdW-DF2's tests of this slab with Cl, CO and an adatom, a finer k-mesh than the energies' moved an energy of adsorption by up to 0.02 eV (2.5%), a wider cell (where the site was the same) by 0.009 eV (1.1%), and more held layers by 0.01 eV (1.2%), where the percentages are of those energies' mean size.", "method": "Plane-wave PAW DFT in our DFT code. rev-vdW-DF2 made the structures and vibrations, from starts that learned potentials proposed, and r²SCAN+rVV10, optB88-vdW and RPBE are single points on those structures. optB88-vdW is close kin to rev-vdW-DF2, so their agreement shows little, and RPBE has no dispersion, so it binds large fragments too weakly. A star marks what is adsorbed. Each fragment is alone in its cell on a clean face, where a film that grows is crowded and rough. Energies are electronic, with no zero-point energy unless they say so. The slab is Ni36Si72, with its lowest 54 atoms held, in a cell of 1.15 nm² by 27.5 Å, with a dipole correction. Its k-mesh is 2×2 shifted for structures and 3×3 shifted for energies, which are extrapolated from a Gaussian smearing of 0.2 eV. Each energy had a search for lower electronic states. rev-vdW-DF2's also tested for a magnet, and the other methods have spin only where it found one. Wavenumbers are with the slab held still, so by the reduced mass the stretch of a bond to one of its atoms is too low, by up to about half where that atom is much the lighter. Reactants and products are each at their lowest found, and apart, from runs that aren't among those timed here. Atoms count as bonded within 1.22 times the sum of their covalent radii plus 0.1 Å, and hollows of different stacking aren't told apart.", "search": "The learned potential PET-MAD began 18 scans and 40 guesses with the bonds half made, and refined the lowest, which it also tried at 24 other places. Another learned potential climbed from 32 copies of the lowest tops. DFT tried 2 of the lowest paths, and a lower one may exist. Moves between sites and conformers are taken to be faster than the step. One calculator jumped between all these structures, which is the likely cause of any warning on its trajectory's energy.", "known_errors": ["Against 15 barriers of small molecules on Ru, Rh, Ir and NiAl, derived from measurements (three are those of functionals that match molecular beams, one of them RPBE), the mean absolute error was 0.41 eV (46% of the mean size) in rev-vdW-DF2, 0.50 (55%) in r²SCAN+rVV10, 0.35 (39%) in optB88-vdW and 0.16 (18%) in RPBE. On average rev-vdW-DF2 put the 7 from the gas 0.56 eV (77%) too low, the 5 splittings on the surface 0.29 eV (31%) too low and the 3 recombinations 0.28 eV (22%) too high. In rev-vdW-DF2, 29 differences between them of over 0.2 eV (0.87 on average) were 58% off, and 86% had the right sign. So rev-vdW-DF2 missed our pass mark (0.2 eV and 25%, with differences under 50% off and 85% right in sign). RPBE met it. Trends between faces are barely tested. No measured case had a halogen, a precursor or a large ligand, or was on Mo or a silicide.", "A random 162 steps were searched again on PET-MAD alone, about three times as hard and from another seed. In rev-vdW-DF2 its top was over 0.1 eV lower (about 14% of a typical barrier) in 24, and that much higher in 11. Only 10 of the lower ones were converged saddles that lead to the products, and those were at most 0.5 eV lower.", "As a test of the program alone, VASP made r²SCAN+rVV10 single points on the same structures for 1099 steps of smaller fragments without spin. Its barriers differed from our DFT code's by a mean 0.004 eV (0.6% of their mean size), and by at most 0.03."], "outcome": "The top is a saddle that was converged on DFT's forces, with a negative curvature along its mode. DFT relaxations from its two sides gave the structures before and after it. Those could stop at 0.05 eV/Å, so either may be a shelf and no true minimum.", "top_above_the_reactants_eV": {"rev-vdW-DF2": 0.67, "r²SCAN+rVV10": 0.65, "optB88-vdW": 0.71, "RPBE": 0.83, "range": "0.18 eV, 25% of their mean size (0.06 eV without RPBE)"}, "reaction_energy_eV": {"rev-vdW-DF2": -0.27, "r²SCAN+rVV10": -0.43, "optB88-vdW": -0.26, "RPBE": -0.14, "range": "0.29 eV, 105% of their mean size (0.17 eV without RPBE)", "signs": "agree"}, "rates": {"about": "By transition-state theory, at kT/h over the highest in free energy of the top and the two sides, with no tunnelling, diffusion or count of equivalent paths. Where two fragments meet, a constant is per site, and is to be multiplied by both coverages. The adsorbate's atoms vibrate harmonically on a rigid slab, with imaginary modes and those under 50 cm⁻¹ raised to that, which understates the entropy of what is loosely bound.", "°C": [200, 300, 400], "forward": {"rev-vdW-DF2_zero_point_change_to_the_top_eV": -0.15, "rev-vdW-DF2_prefactor_over_the_top_at_300_°C_per_s": "1.2e+12", "log10_rate_constant_per_s": {"rev-vdW-DF2": [6.4, 7.4, 8.1], "r²SCAN+rVV10": [6.7, 7.6, 8.3], "optB88-vdW": [6.0, 7.1, 7.9], "RPBE": [4.7, 6.0, 7.0], "range": [2.0, 1.6, 1.3], "range_without_RPBE": [0.7, 0.5, 0.4]}}, "backward": {"rev-vdW-DF2_zero_point_change_to_the_top_eV": -0.05, "rev-vdW-DF2_prefactor_over_the_top_at_300_°C_per_s": "8.3e+12", "log10_rate_constant_per_s": {"rev-vdW-DF2": [3.4, 5.1, 6.3], "r²SCAN+rVV10": [1.9, 3.9, 5.2], "optB88-vdW": [3.1, 4.8, 6.0], "RPBE": [3.1, 4.8, 6.1], "range": [1.5, 1.2, 1.1], "range_without_RPBE": [1.5, 1.2, 1.1]}}}, "in_rev-vdW-DF2": {"apart": {"CH3C(CH2)NCHC*": "C to 1 Ni and 1 Si; N to 1 Si; C to 1 Si", "CH2C(CH2)NCHC*": "C to 1 Ni and 1 Si; N to 1 Si; C to 1 Si (×2)", "H*": "H to 1 Si"}, "along_the_path": {"before": {"eV_against_the_top_on_the_structures_mesh": -0.69, "parting_C9–H10_Å": 1.11, "bonded": "C to 1 Ni and 1 Si; N to 1 Si; C to 1 Si"}, "top": {"eV_against_the_top_on_the_structures_mesh": 0.0, "parting_C9–H10_Å": 1.65, "bonded": "C to 1 Ni and 1 Si; N to 1 Si; C to 1 Si; H to 1 Si"}, "after": {"eV_against_the_top_on_the_structures_mesh": -0.22, "parting_C9–H10_Å": 2.76, "bonded": "C to 1 Ni and 1 Si; N to 1 Si; C to 1 Si; H to 1 Si"}}, "at_the_top": {"bonds_to_the_slab_Å": {"C1–Si(s)": [1.82], "C1–Ni(s)": [1.97], "N4–Si(s)": [1.87], "C6–Si(s)": [2.01], "H10–Si(s)": [1.65]}, "own_bonds_Å": {"C1–C2": 1.36, "C2–N4": 1.4, "N4–C5": 1.39, "C5–C6": 1.48, "C5–C9": 1.39}, "bader_charge_e": -2.31, "bader_charges_e": {"C1": -0.97, "C2": 0.35, "N4": -1.39, "C5": 0.41, "C6": -0.52, "C9": -0.07}, "work_function_eV": {"clean": 4.74, "with_it": 4.21}, "d_band_centre_of_the_bonded_atoms_when_clean_eV": -2.67, "largest_move_of_a_slab_atom_Å": 0.24, "wavenumbers_cm-1": "697i 133 154 216 289 326 379 400 418 434 489 572 590 644 687 721 797 817 900 925 1010 1041 1060 1106 1151 1258 1296 1379 1410 1497 1512 2944 3014 3063 3074 3150", "structure_Å": "C1 0.00 0.00 1.10; C2 1.05 -0.21 1.94; H3 1.24 0.47 2.77; N4 1.98 -1.23 1.71; C5 3.26 -1.14 2.25; C6 4.27 -2.14 1.86; H7 3.83 -3.15 1.75; H8 5.08 -2.20 2.60; C9 3.69 0.02 2.89; H10 3.61 0.94 1.52; H11 4.72 0.05 3.24; H12 3.02 0.72 3.38; Ni(s) -0.38 -0.90 -0.61; Si(s) -0.45 1.48 0.14; Si(s) 1.58 -1.93 0.03; Si(s) 5.16 -1.91 0.07; Si(s) 3.39 1.44 -0.04"}}, "run_times": ["a search for a fragment's poses with the learned potential PET-MAD (120 atoms): 1,033 s on 16 vCPUs (AMD EPYC).", "a search for a step's saddles with the learned potential PET-MAD (120 atoms): 1,835 s on 16 vCPUs (AMD EPYC).", "rev-vdW-DF2 search for a saddle and its ends in our DFT code, with the learned potential PET-MAD choosing the steps (120 atoms): 741 s on 16 vCPUs (Intel Xeon).", "rev-vdW-DF2 relaxation of a slab in our DFT code (108 atoms): 33 s on 16 vCPUs (AMD EPYC).", "rev-vdW-DF2 single point on a slab in our DFT code, with a search for lower electronic states, 3 runs (108 to 120 atoms): 26 to 305 s each on 16 vCPUs (AMD EPYC).", "r²SCAN+rVV10 single point on a slab in our DFT code, with a search for lower electronic states, 2 runs (108 to 120 atoms): 128 to 271 s each on 16 vCPUs (AMD EPYC).", "optB88-vdW single point on a slab in our DFT code, with a search for lower electronic states, 2 runs (108 to 120 atoms): 47 to 58 s each on 16 vCPUs (AMD EPYC).", "RPBE single point on a slab in our DFT code, with a search for lower electronic states, 2 runs (108 to 120 atoms): 45 to 48 s each on 16 vCPUs (AMD EPYC).", "searches for saddles and their ends with a learned potential, and not DFT (120 atoms): 21 s on one shared H100.", "rev-vdW-DF2 force constants of an adsorbate by finite differences in our DFT code, 2 runs (120 atoms): 566 to 593 s each on 16 vCPUs (AMD EPYC)."]}